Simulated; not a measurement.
{"formula": "K2NaPaTe4", "space_group": "P2/m", "property": "electric field gradients and quadrupole couplings", "method": {"name": "r²SCAN+rVV10", "program": "dft", "known_error": "In our tests on 74 crystals, 83 quadrupole couplings of various elements lay typically 10% from the measured ones, and within 25% four times in five, though small ones can be far off."}, "notes": ["The gradients are for atoms at rest. Vzz is the tensor's principal value of largest size. A coupling is the size of eQVzz/h, for the isotope's tabulated quadrupole moment Q (Stone, IAEA, INDC(NDS)-0833, 2021). A site's number counts its element's sites in the structure's order. The gradients are calculated with harder PAW data than usual, which can change the gradients at elements other than Pa by about a tenth.", "Spin–orbit coupling is left out, which can move the gradients at and beside Pa and Te. In our tests it moved some heavy elements' by next to nothing, and Bi's in Bi₂Se₃ by over half.", "The remaining notes are on the crystal's structure and ground state.", "Few compounds of Pa have been made, so a missing competing phase is likelier than usual.", "Without spin–orbit coupling, a narrow gap in r²SCAN+rVV10 of a compound of Sb, Te, Hg or Tl can be too wide as well as too narrow.", "With spin–orbit coupling a gap in r²SCAN+rVV10 is usually too narrow, so it needn't be nearer the real one than the gap without."], "caution": "Some of these results are doubtful; see the notes after them.", "structure": {"cell": {"a": 7.843, "b": 4.575, "c": 8.37, "beta": 107.63}, "sites": [["K", "1a", 0, 0, 0], ["K", "1e", 0.5, 0.5, 0], ["Na", "1f", 0, 0.5, 0.5], ["Pa", "1g", 0.5, 0, 0.5], ["Te", "2m", 0.2618, 0, 0.7105], ["Te", "2n", 0.2784, 0.5, 0.2922]], "relaxed_in": "r²SCAN+rVV10", "starting_structure": "a calculated one from the Alexandria database"}, "values": {"sites": {"K1": {"Vzz_1e21_V_per_m2": -0.71, "asymmetry": 0.78, "isotope": "39K", "quadrupole_coupling_size_MHz": 1.03, "highest_NQR_line_MHz": 0.566}, "K2": {"Vzz_1e21_V_per_m2": -1.02, "asymmetry": 0.5, "isotope": "39K", "quadrupole_coupling_size_MHz": 1.48, "highest_NQR_line_MHz": 0.772}, "Na": {"Vzz_1e21_V_per_m2": 0.153, "asymmetry": 0.66, "isotope": "23Na", "quadrupole_coupling_size_MHz": 0.385, "highest_NQR_line_MHz": 0.206}, "Pa": {"Vzz_1e21_V_per_m2": -23.9, "asymmetry": 0.56, "Vzz_axis": "towards a neighbouring Te"}, "Te1": {"Vzz_1e21_V_per_m2": 1.9, "asymmetry": 0.82}, "Te2": {"Vzz_1e21_V_per_m2": -10.5, "asymmetry": 0.13}}}, "ground_state": {"method": "r²SCAN+rVV10", "program": "dft", "energy_above_hull_meV_per_atom": 19, "magnetic_order": "none"}, "notes_on_the_results": {"notes": ["Where the asymmetry is near 1, Vzz's sign and axis say little."]}, "run_times": {"this_property": ["r²SCAN+rVV10 single point with electric field gradients (8 atoms, 140 k-points, 800 eV cutoff): 3.7 min on 4 vCPUs (Intel Xeon)."]}}